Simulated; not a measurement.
{"material": "amorphous SiO₂/largely crystalline HfO₂ with an oxide layer of 50% Dy and 50% Zr, at 10.9×10¹⁴ cations/cm²", "family": "thinner and thicker dipole layers between amorphous silica and largely crystalline hafnia", "design": {"dopant": "Dy", "codopant": "Zr", "share": 50, "cations": 12}, "added_cations_1e14_per_cm2": {"Dy": 5.44, "Zr": 5.44}, "method": "Learned potentials made this structure. NEP89 quenched the two films, and PET-MAD relaxed them, and then, with every mass set to 25 u, melted the middle of the stack at 5000 K, held it at 3200 K for 4.5 ps, cooled it to 1400 K in 9 ps and then to 100 K, and relaxed it. r²SCAN in our DFT code at 500 eV (PAW, Γ point, dipole correction) then relaxed it for up to 12 steps, towards 0.12 eV/Å. Atoms tagged 0 stayed where the potentials put them, and those tagged 2 moved as one body. The undoped stacks' and crystalline oxides' values were calculated beforehand in our DFT code, with the same PAW files. A threshold shift is the vacuum step of a blank, which is the same stack with a layer of HfO₂, less this stack's. The learned potential is poor for open 4f shells, so it melted Y in place of Dy, and only the DFT relaxation tells the two apart. There Dy is trivalent, with its 4f electrons held in the core, so their levels are left out of the gap. The blank's layer has as many cations as this one. What HSE06 adds to the blank is taken from a blank with eight. No cell was tested for whether bonds still join the silica to the hafnia.", "check_against_measurements": "At this dose the method failed its check. With La, Al and Y, mean shifts from the blank were 0.37 V off, where predicting no shift gives 0.29, though the three came out in the measured order. From the stack with no layer, which wasn't the check's zero, they were 0.20 V off. The measured values were interpolated or scaled from other doses, and the other elements and quantities are unchecked at this one. Measured with Dy alone, in other stacks: about −0.25 V from a 1 nm cap, of which an unknown share reached the interface (Van Elshocht et al., Journal of Vacuum Science and Technology B 27, 209, 2009). No measured shift was compared for Zr.", "limits": "There is no silicon channel, gate metal or fixed charge, and the layer was put at the interface by hand. The potentials have no explicit long-range electrostatics. PET-MAD's energies favour large dipoles more than r²SCAN's do, so it probably exaggerates differences between layers. The slab's free faces can set its gap. The melt's height is fixed by an assumed volume for each oxide, which the added thickness mostly repeats.", "note": "This is one small glass. Its step scatters from glass to glass by 0.6 to 1.2 V, depending on the layer, so only the mean of many is a prediction. A state's shares are as our DFT code divides it among the atoms, and another division would give other shares.", "caution": "Some of these results are doubtful; see the notes after them.", "zero_of_the_shifts": "The blank only adds HfO₂ to HfO₂, which should shift nothing, yet its vacuum step lies 0.41 ± 0.05 V from that of the stack with no layer, for an unknown cause. So the zero of these shifts is unsure by about that much, and those from the blank were mostly more negative than the measured ones. This layer's mean shift is negative from the blank and positive from the stack with no layer, so the calculation doesn't show which way it moves a threshold.", "threshold_shift_of_all_cells_V": {"mean": -0.297, "standard_error": 0.068, "cells": 128, "mean_from_the_stack_with_no_layer": 0.113}, "r2SCAN": {"vacuum_step_hafnia_less_silica_eV": -1.423, "slab_gap_eV": 4.069, "highest_filled_state_shares": {"O": 0.93, "Si": 0.0, "Hf": 0.02, "Zr": 0.02, "Dy": 0.02}, "lowest_empty_state_shares": {"O": 0.4, "Si": 0.0, "Hf": 0.59, "Zr": 0.01, "Dy": 0.0}, "threshold_shift_V": -0.569, "largest_force_left_eV_per_angstrom": 0.109, "dopants": {"Dy": {"effective_coordination_number": 5.19, "oxygen_bond_angstrom": 2.28, "share_of_its_oxygens_on_Si": 0.37, "share_of_its_oxygens_on_Hf": 0.3}, "Zr": {"effective_coordination_number": 5.17, "oxygen_bond_angstrom": 2.098, "share_of_its_oxygens_on_Si": 0.31, "share_of_its_oxygens_on_Hf": 0.31}}, "Si_O_Si_bridges": 41, "oxygens_on_one_Si": 14, "O_O_bonds": 0}, "structure_from_the_learned_potentials": {"cell_angstrom": [10.5, 10.5, 31.0], "elements": "O O Si O Si Si Si O O O O Si O O O O O O O Si O Si O Si O Si Si O O Si O Si O O O O O Si O O Si O Si Si O O Si O O O O Si Si O O O Si O Si O O O O O O O O Si O Si Si O Hf O O Hf O Hf O O Hf O Hf O O O O O Hf Hf O O Hf O O O O Hf O O Hf O O O O O O O Hf Hf O O O O Hf O Hf O Hf Hf O O Hf Hf Hf O O Hf O O Hf O Hf O O O O Hf O Hf O O O O O O Zr Zr Dy O Zr Dy O Zr O O O O O O O Dy Dy O Dy O Zr O Dy O O O Zr O O O O", "tags": "011100011011011010010101011011011011110001000101111110110001100010011101221111111222212112211211212112111122122121222221122211212222211122112121111111111111111111111111111111111", "positions_angstrom": [[1.367, 3.552, 9.115], [3.301, 5.037, 10.415], [7.03, 4.673, 9.628], [4.463, 3.807, 12.416], [2.68, 0.043, 7.32], [1.785, 3.06, 7.618], [7.221, 2.867, 6.003], [6.216, 9.348, 11.328], [6.242, 0.332, 13.518], [1.906, 1.447, 7.552], [7.271, 1.208, 10.957], [3.684, 7.826, 12.398], [5.672, 4.278, 8.707], [8.832, 9.562, 11.029], [4.526, 6.407, 12.412], [3.459, 10.0, 8.666], [2.411, 4.277, 14.1], [0.466, 3.497, 6.693], [2.461, 7.602, 8.645], [3.468, 2.871, 18.903], [6.526, 1.433, 5.602], [10.228, 6.181, 11.816], [8.234, 2.994, 7.356], [7.41, 10.152, 10.605], [9.153, 5.465, 6.626], [4.578, 5.124, 11.415], [10.201, 0.701, 12.986], [6.089, 9.77, 6.836], [0.557, 10.285, 11.917], [6.067, 9.366, 12.95], [8.081, 5.749, 8.944], [10.394, 9.207, 10.912], [0.63, 5.284, 10.806], [5.876, 3.805, 6.216], [2.224, 2.314, 15.907], [0.073, 7.699, 11.392], [6.107, 5.284, 10.883], [1.816, 4.278, 10.479], [10.291, 7.312, 7.939], [7.688, 7.738, 7.414], [4.943, 3.433, 7.527], [5.216, 10.134, 18.276], [8.811, 6.591, 7.746], [9.366, 3.856, 6.473], [3.839, 0.305, 6.172], [3.599, 8.294, 10.83], [5.399, 0.698, 6.568], [2.014, 3.177, 11.665], [8.693, 5.811, 11.854], [7.294, 3.234, 12.83], [4.538, 8.875, 13.285], [1.096, 7.134, 14.196], [8.04, 2.504, 11.589], [5.242, 8.067, 8.626], [7.952, 3.516, 10.284], [1.309, 6.377, 15.631], [3.756, 8.474, 9.197], [8.5, 3.417, 5.084], [6.584, 8.789, 8.004], [3.414, 1.87, 13.616], [0.3, 6.034, 13.322], [1.533, 9.385, 7.023], [3.312, 3.668, 7.316], [7.314, 9.8, 9.052], [9.125, 10.407, 13.898], [0.505, 9.265, 9.416], [5.182, 1.82, 7.759], [2.325, 1.246, 14.737], [9.494, 1.937, 12.131], [2.957, 3.328, 12.966], [1.046, 8.33, 8.202], [0.876, 1.218, 14.004], [8.44, 9.657, 24.382], [4.942, 0.592, 25.909], [5.401, 1.099, 16.0], [1.348, 0.141, 20.251], [1.428, 9.369, 22.222], [5.067, 5.424, 20.608], [8.429, 9.38, 22.211], [4.912, 9.392, 22.184], [10.196, 2.778, 21.739], [10.188, 5.525, 24.1], [1.436, 4.406, 24.386], [3.19, 0.269, 24.097], [3.188, 5.516, 24.091], [6.95, 9.346, 16.081], [10.19, 0.274, 24.089], [2.93, 8.622, 17.299], [1.321, 5.515, 20.308], [6.69, 6.992, 25.482], [1.438, 0.591, 25.91], [1.412, 6.854, 21.873], [4.936, 0.017, 20.412], [1.435, 3.033, 25.86], [3.699, 5.324, 16.577], [10.2, 4.025, 20.008], [4.935, 3.034, 25.864], [8.41, 5.424, 20.642], [3.188, 2.99, 23.904], [6.661, 9.248, 20.294], [6.632, 2.665, 21.777], [8.437, 5.844, 25.916], [8.42, 1.66, 21.959], [3.412, 3.984, 20.206], [1.436, 4.128, 22.103], [1.472, 1.568, 21.772], [10.188, 8.247, 23.903], [6.689, 8.246, 23.899], [6.706, 7.976, 21.847], [10.19, 6.995, 25.488], [4.939, 5.843, 25.905], [6.738, 4.111, 20.393], [10.19, 2.998, 23.902], [8.583, 4.172, 22.226], [3.19, 6.989, 25.479], [3.189, 8.242, 23.895], [10.191, 1.741, 25.484], [6.691, 0.273, 24.092], [6.69, 1.739, 25.487], [3.177, 2.718, 21.841], [10.094, 1.474, 20.114], [8.44, 0.591, 25.91], [1.439, 9.656, 24.381], [3.19, 1.739, 25.488], [10.19, 8.023, 21.791], [4.914, 4.087, 22.273], [8.439, 8.286, 25.855], [3.135, 8.046, 21.771], [4.938, 8.284, 25.853], [8.441, 3.033, 25.858], [4.939, 4.401, 24.385], [6.69, 5.52, 24.094], [8.44, 4.408, 24.387], [8.596, 2.511, 17.693], [4.846, 1.544, 21.892], [8.464, 6.838, 22.122], [1.441, 8.285, 25.854], [4.94, 9.655, 24.381], [3.252, 1.5, 19.849], [8.432, 0.139, 20.47], [1.441, 5.844, 25.911], [9.43, 8.37, 16.902], [6.684, 2.994, 23.906], [10.059, 6.581, 20.188], [5.308, 7.525, 16.812], [4.995, 5.678, 18.644], [3.322, 6.779, 17.971], [2.009, 4.312, 16.137], [7.327, 8.444, 18.059], [8.157, 10.403, 18.532], [8.539, 8.712, 14.919], [5.752, 2.3, 14.142], [2.799, 10.334, 15.367], [10.423, 2.512, 18.191], [0.95, 0.544, 18.201], [7.055, 8.174, 13.498], [1.471, 6.024, 18.321], [10.208, 9.391, 20.285], [2.357, 7.583, 13.256], [7.692, 6.084, 17.704], [3.106, 9.449, 20.26], [7.253, 5.734, 13.387], [9.696, 6.108, 16.751], [0.289, 8.479, 14.63], [1.044, 9.419, 16.637], [0.072, 4.07, 16.777], [5.916, 5.585, 16.807], [4.922, 6.882, 22.018], [6.67, 1.497, 17.835], [6.802, 6.633, 20.286], [4.878, 2.856, 18.192], [3.207, 6.633, 20.155], [4.762, 9.717, 16.37], [2.078, 3.299, 18.214], [6.214, 4.509, 15.12], [6.614, 1.324, 20.157], [8.503, 6.606, 14.967]]}, "structure_after_r2SCAN": {"cell_angstrom": [10.5, 10.5, 31.0], "elements": "O O Si O Si Si Si O O O O Si O O O O O O O Si O Si O Si O Si Si O O Si O Si O O O O O Si O O Si O Si Si O O Si O O O O Si Si O O O Si O Si O O O O O O O O Si O Si Si O Hf O O Hf O Hf O O Hf O Hf O O O O O Hf Hf O O Hf O O O O Hf O O Hf O O O O O O O Hf Hf O O O O Hf O Hf O Hf Hf O O Hf Hf Hf O O Hf O O Hf O Hf O O O O Hf O Hf O O O O O O Zr Zr Dy O Zr Dy O Zr O O O O O O O Dy Dy O Dy O Zr O Dy O O O Zr O O O O", "tags": "011100011011011010010101011011011011110001000101111110110001100010011101221111111222212112211211212112111122122121222221122211212222211122112121111111111111111111111111111111111", "positions_angstrom": [[1.367, 3.552, 9.115], [3.318, 5.073, 10.384], [7.033, 4.683, 9.616], [4.541, 3.839, 12.338], [2.68, 0.043, 7.32], [1.785, 3.06, 7.618], [7.221, 2.867, 6.003], [6.233, 9.371, 11.335], [6.245, 0.344, 13.542], [1.906, 1.447, 7.552], [7.328, 1.213, 10.959], [3.725, 7.864, 12.377], [5.672, 4.278, 8.707], [8.835, 9.525, 11.028], [4.534, 6.435, 12.387], [3.459, 10.0, 8.666], [2.512, 4.406, 13.963], [0.466, 3.497, 6.693], [2.461, 7.602, 8.645], [3.628, 3.114, 18.738], [6.526, 1.433, 5.602], [10.254, 6.198, 11.847], [8.234, 2.994, 7.356], [7.433, 10.155, 10.6], [9.153, 5.465, 6.626], [4.612, 5.174, 11.369], [10.241, 0.769, 12.938], [6.089, 9.77, 6.836], [0.566, 10.307, 11.887], [6.112, 9.384, 12.954], [8.081, 5.749, 8.944], [10.402, 9.208, 10.91], [0.664, 5.272, 10.874], [5.876, 3.805, 6.216], [2.231, 2.467, 15.797], [0.104, 7.702, 11.387], [6.132, 5.348, 10.842], [1.846, 4.289, 10.464], [10.291, 7.312, 7.939], [7.688, 7.738, 7.414], [4.943, 3.433, 7.527], [5.382, 10.325, 18.161], [8.811, 6.591, 7.746], [9.366, 3.856, 6.473], [3.839, 0.305, 6.172], [3.633, 8.342, 10.823], [5.399, 0.698, 6.568], [2.086, 3.158, 11.608], [8.717, 5.839, 11.883], [7.36, 3.267, 12.806], [4.598, 8.858, 13.303], [1.137, 7.258, 14.149], [8.086, 2.531, 11.562], [5.242, 8.067, 8.626], [7.958, 3.528, 10.257], [1.478, 6.58, 15.582], [3.756, 8.474, 9.197], [8.5, 3.417, 5.084], [6.584, 8.789, 8.004], [3.48, 1.945, 13.563], [0.276, 6.123, 13.382], [1.533, 9.385, 7.023], [3.312, 3.668, 7.316], [7.314, 9.8, 9.052], [9.153, 10.519, 13.869], [0.505, 9.265, 9.416], [5.182, 1.82, 7.759], [2.368, 1.361, 14.671], [9.56, 2.0, 12.068], [3.035, 3.382, 12.887], [1.046, 8.33, 8.202], [0.931, 1.293, 13.927], [8.557, 9.96, 24.174], [5.059, 0.895, 25.701], [5.465, 1.274, 15.929], [1.476, 0.402, 20.118], [1.545, 9.668, 22.014], [5.147, 5.706, 20.472], [8.561, 9.675, 22.037], [5.03, 9.69, 21.99], [10.295, 3.108, 21.521], [10.304, 5.828, 23.892], [1.553, 4.709, 24.178], [3.307, 0.572, 23.89], [3.305, 5.819, 23.883], [7.061, 9.557, 16.038], [10.307, 0.577, 23.882], [3.152, 8.793, 17.158], [1.429, 5.776, 20.123], [6.807, 7.295, 25.274], [1.555, 0.894, 25.702], [1.519, 7.15, 21.656], [5.062, 0.306, 20.238], [1.552, 3.336, 25.652], [3.898, 5.499, 16.373], [10.363, 4.287, 19.749], [5.052, 3.337, 25.656], [8.453, 5.737, 20.235], [3.305, 3.293, 23.696], [6.819, 9.562, 20.148], [6.766, 2.972, 21.574], [8.554, 6.148, 25.708], [8.547, 1.959, 21.775], [3.537, 4.226, 20.029], [1.55, 4.434, 21.899], [1.59, 1.863, 21.6], [10.306, 8.55, 23.695], [6.806, 8.549, 23.691], [6.804, 8.264, 21.662], [10.307, 7.298, 25.28], [5.056, 6.146, 25.697], [6.817, 4.404, 20.194], [10.307, 3.301, 23.694], [8.709, 4.493, 21.943], [3.307, 7.292, 25.271], [3.306, 8.545, 23.687], [10.308, 2.044, 25.276], [6.808, 0.576, 23.884], [6.807, 2.042, 25.28], [3.294, 2.977, 21.658], [10.241, 1.745, 19.937], [8.557, 0.894, 25.702], [1.556, 9.959, 24.173], [3.306, 2.042, 25.28], [10.28, 8.28, 21.577], [5.031, 4.382, 22.089], [8.556, 8.589, 25.648], [3.252, 8.321, 21.573], [5.055, 8.587, 25.645], [8.558, 3.336, 25.65], [5.056, 4.704, 24.177], [6.807, 5.824, 23.886], [8.556, 4.711, 24.18], [8.747, 2.734, 17.532], [4.978, 1.842, 21.717], [8.551, 7.133, 21.795], [1.558, 8.588, 25.646], [5.058, 9.958, 24.174], [3.382, 1.749, 19.678], [8.568, 0.433, 20.313], [1.558, 6.147, 25.704], [9.52, 8.544, 16.879], [6.801, 3.297, 23.699], [10.192, 6.861, 19.921], [5.577, 7.643, 16.792], [5.108, 5.758, 18.485], [3.526, 6.923, 17.771], [2.164, 4.501, 16.0], [7.453, 8.691, 18.037], [8.295, 10.653, 18.378], [8.601, 8.835, 14.923], [5.795, 2.376, 14.068], [2.871, 10.465, 15.29], [10.582, 2.713, 17.989], [1.085, 0.705, 18.042], [7.138, 8.222, 13.499], [1.637, 6.23, 18.133], [10.318, 9.655, 20.103], [2.351, 7.677, 13.159], [7.985, 6.046, 17.986], [3.236, 9.718, 20.077], [7.326, 5.793, 13.468], [9.883, 6.296, 16.843], [0.304, 8.582, 14.578], [1.201, 9.536, 16.584], [0.226, 4.284, 16.618], [6.2, 5.707, 16.79], [5.016, 7.177, 21.887], [6.824, 1.716, 17.668], [6.801, 6.972, 20.068], [5.041, 3.057, 18.04], [3.359, 6.883, 19.971], [4.903, 9.883, 16.279], [2.249, 3.525, 18.027], [6.35, 4.537, 15.15], [6.748, 1.615, 19.975], [8.401, 6.679, 15.186]]}, "notes_on_the_results": {"known_limit": "Where our DFT code holds a lanthanide's 4f shell in the core, it uses pslibrary's PAW files with an added f projector. That projector was set by agreement with VASP, so a repeat in VASP isn't wholly independent. "}, "run_times": ["melt and quench of 2 cells with the learned potential PET-MAD, 64 runs (177 atoms): 2,281 to 5,021 s each on 4 vCPUs (AMD EPYC, Intel Xeon).", "r²SCAN relaxation in our DFT code, 128 runs (177 atoms): 111 to 1,542 s each on 16 vCPUs (AMD EPYC, Intel Xeon).", "HSE06 single point in our DFT code, 4 runs (177 atoms): 526 to 774 s each on 16 vCPUs (AMD EPYC)."]}